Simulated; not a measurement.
{"title": "Si₂H₆(g) → Si₂H₅* + H*, at the two atoms of one dimer (bare Si and bare Si) on Si(001)-2×1, strained by +3.0% in its plane", "sort": "dissociative adsorption", "process": "epitaxy on Si from the vapour, or its doping, pretreatment or contamination", "equation": "Si₂H₆(g) → Si₂H₅* + H*", "surface": "Si(001)-2×1, strained by +3.0% in its plane: rows of dimers, eight to a cell. It is clean. The site is the two atoms of one dimer (Si and Si), which are bare. In the equation, * marks a group on the surface.", "molecules": ["disilane"], "series": [{"series": "dissociative adsorption, as the strain changes (reaction: Si₂H₆(g) → Si₂H₅* + H*; crystal: Si; face: (001)-2×1; cover of the other sites: none; at the two atoms of one dimer (bare Si and bare Si))", "what_changes": "the strain", "here": "strained by +3.0% in its plane"}, {"series": "dissociative adsorption, as the reaction changes (crystal: Si; face: (001)-2×1; cover of the other sites: none; strain: strained by +3.0% in its plane; at the two atoms of one dimer (bare Si and bare Si))", "what_changes": "the reaction", "here": "Si₂H₆(g) → Si₂H₅* + H*"}], "method": {"slab": "The slab has 7 atomic layers, and was built, before its strain, at the bulk's r²SCAN+rVV10 lattice constants. Its lowest two layers are held, as is the underside's ending of H. The top's reconstruction and cover were chosen, and weren't tested against others. For this record DFT relaxed all but the 64 held atoms of the slab's 144 (Si₁₁₂H₃₂), in a periodic cell of 15.84 by 15.84 Å at 90° (2.51 nm²) that is 27.5 Å high.", "dft": "Plane-wave PAW DFT in our DFT code, with a cutoff of 510 eV (around which the plane waves fade out), the single k-point (0.25, 0.25), Gaussian smearing of 0.02 eV and a dipole correction. Each gas is one molecule in a box, at the same cutoff. Structures were converged on r²SCAN+rVV10's own forces, to 0.03 eV/Å unless a doubt says otherwise, by our optimiser, in which a learned potential only chooses the next point. Each energy is then a single point with a search for lower electronic states, magnetic ones included. The values in HSE06-D3(BJ), rev-vdW-DF2 and RPBE are such single points on r²SCAN+rVV10's structures, and not those methods' own minima or saddles. RPBE has no dispersion term, so can put a state that dispersion binds, as it does a large adsorbed molecule, far too high.", "search": "Paths were searched with the potential PET-MAD (PET-MAD-S 1.6, learned from r²SCAN without spin), with D3(BJ) added. From 2 choices of reacting atoms it relaxed 217 poses with the bonds half made, tried to climb from 34 of them to saddles, and drove the bonds from 20 other starts, and found 9 paths, repeats included. Some of those tries were on this slab with its other bare atoms of group IV capped by H, since the potential can let them catch the fragments. A saddle from there was only a first guess on the bare slab. 3 of the lowest paths were then tried in DFT. The record gives one that runs downhill from the gas if there is one, and otherwise the lowest, preferring those without side reactions. Each saddle has a negative curvature in DFT, and was followed down on both sides. A lower path, or another reaction altogether, may exist. Any barrier between the gas and the path's start wasn't searched for in DFT.", "zero_point_terms": "They are harmonic, from the vibrations of 14 atoms at and around the reacting bonds, with all the others held. Each is for r²SCAN+rVV10's own states, and needn't suit a method whose value is between others.", "warnings": "The optimiser's points go through the program's interface for dynamics, which can warn of a trajectory's energy whenever the search jumps to an unrelated structure. A real change of electronic state at a given structure shows against its single point, and is then listed as a doubt."}, "known_errors": ["This sort of step missed our check against measurements. Against 3 measured activation energies of hydrides' and HCl's sticking on Si(001) and Ge(001), with zero-point terms added and the lowest of our mechanisms for each, r²SCAN+rVV10 was off by 0.33 eV on average (98% of their mean size), and too low in each. On the same structures the error was 0.26 eV (77%) in HSE06-D3(BJ), 0.21 eV (62%) in rev-vdW-DF2, 0.19 eV (57%) in RPBE. An apparent activation energy of sticking is only a rough measure of the saddle's energy from the gas.", "In 94 random steps of this kind, a second search with two to four times the tries found a path more than 0.1 eV lower, or one with no barrier, in 6, where barriers averaged 1.0 eV. Six slower ones hadn't ended, and neither search can find a mechanism that wasn't among its routes.", "On our structures, mostly of non-metals, VASP's single points repeated 133 of r²SCAN+rVV10's barriers to 0.008 eV on average (1% of their mean size), and 159 reaction energies to 0.012 eV (1%). A finer k-mesh moved such values by under 0.01 eV on average (under 1%), and by 0.17 eV at most.", "Energies are electronic ones, extrapolated to no smearing, with no zero-point, thermal or entropy terms and no spin–orbit coupling. They hold for this slab and coverage, and the slab's size wasn't varied for this case."], "reacting_bonds": {"site_and_mechanism": "Si₂H₅ goes to a surface Si atom and H to the other", "bonds_to_form": ["Si146–Si12", "H147–Si11"], "bonds_to_break": ["Si146–H147"]}, "outcome": "One saddle was found on the path.", "values": [{"quantity": "barrier", "definition": "The energy of the saddle less that of the adsorbed complex. The path itself starts 0.06 eV above the latter, and no barrier between those two was calculated.", "eV": {"r²SCAN+rVV10": 0.13, "HSE06-D3(BJ)": 0.18, "rev-vdW-DF2": 0.21, "RPBE": 0.0}, "agreement": "The slab's 3 methods with dispersion span 0.08 eV, or 62% of r²SCAN+rVV10's value.", "zero_point_term_to_add_eV": {"r²SCAN+rVV10": 0.0}}, {"quantity": "saddle's energy from the gas", "definition": "The energy of the saddle less that of the reactants apart. It's negative where the saddle lies below the gas's level.", "eV": {"r²SCAN+rVV10": -0.49, "HSE06-D3(BJ)": -0.63, "rev-vdW-DF2": -0.4, "RPBE": 0.14}, "agreement": "The slab's 3 methods with dispersion agree on the sign, and span 0.23 eV, or 47% of r²SCAN+rVV10's value. RPBE, without dispersion, has the opposite sign to r²SCAN+rVV10.", "zero_point_term_to_add_eV": {"r²SCAN+rVV10": 0.02}}, {"quantity": "reverse barrier", "definition": "The energy of the saddle less that of the path's end.", "eV": {"r²SCAN+rVV10": 2.09, "HSE06-D3(BJ)": 2.09, "rev-vdW-DF2": 1.96, "RPBE": 1.85}, "agreement": "The slab's 3 methods with dispersion span 0.13 eV, or 6% of r²SCAN+rVV10's value.", "zero_point_term_to_add_eV": {"r²SCAN+rVV10": -0.03}}, {"quantity": "largest rise", "definition": "Each method's own largest rise from one state to a later one, between the reactants and the products, among the states that it calculated. In r²SCAN+rVV10 it's from the adsorbed complex to the saddle.", "eV": {"r²SCAN+rVV10": 0.13, "HSE06-D3(BJ)": 0.18, "rev-vdW-DF2": 0.21, "RPBE": 0.14}, "agreement": "The slab's 3 methods with dispersion span 0.08 eV, or 62% of r²SCAN+rVV10's value.", "zero_point_term_to_add_eV": {"r²SCAN+rVV10": 0.0}}, {"quantity": "adsorption energy", "definition": "The energy of the adsorbed complex less that of the reactants apart. It's negative where the gas binds, before it reacts. Only places near the reacting sites were searched.", "eV": {"r²SCAN+rVV10": -0.62, "HSE06-D3(BJ)": -0.81, "rev-vdW-DF2": -0.61, "RPBE": 0.13}, "agreement": "The slab's 3 methods with dispersion agree on the sign, and span 0.20 eV, or 32% of r²SCAN+rVV10's value. RPBE, without dispersion, has the opposite sign to r²SCAN+rVV10.", "zero_point_term_to_add_eV": {"r²SCAN+rVV10": 0.02}}, {"quantity": "reaction energy", "definition": "The energy of the path's end less that of the reactants apart. It's negative where the step releases energy. The product is the minimum in which this path ends, and may not be the lowest.", "eV": {"r²SCAN+rVV10": -2.58, "HSE06-D3(BJ)": -2.72, "rev-vdW-DF2": -2.36, "RPBE": -1.71}, "agreement": "The slab's 3 methods with dispersion agree on the sign, and span 0.36 eV, or 14% of r²SCAN+rVV10's value. RPBE, without dispersion, has the same sign as r²SCAN+rVV10.", "zero_point_term_to_add_eV": {"r²SCAN+rVV10": 0.04}}], "rate_constants": {"about": "log₁₀ of rates in s⁻¹ over one saddle at one site, by harmonic transition-state theory. Each takes its method's energies, and r²SCAN+rVV10's quantum vibrations of the atoms that the zero-point terms cover, with those under 50 cm⁻¹ raised to that. The spread is that of the methods with dispersion. It isn't the whole error, since tunnelling, other paths, anharmonic motion and the other atoms' entropy are left out. None is given where a barrier is too low for the theory, or from a molecule that the method binds by under 3kT. They haven't been checked against measurements, and aren't rates of growth or etching.", "tables": [{"of": "From the gas over the saddle. It's for a free site and an ideal gas at 1 Torr, and holds while adsorbed molecules mostly desorb again. None is given where they would mostly fill the site.", "rates": [{"celsius": 400, "log10_per_second": {"r²SCAN+rVV10": 4.6, "HSE06-D3(BJ)": null, "rev-vdW-DF2": 3.9, "RPBE": -0.1}}, {"celsius": 600, "log10_per_second": {"r²SCAN+rVV10": 3.9, "HSE06-D3(BJ)": null, "rev-vdW-DF2": 3.4, "RPBE": 0.3}}, {"celsius": 800, "log10_per_second": {"r²SCAN+rVV10": 3.5, "HSE06-D3(BJ)": 4.2, "rev-vdW-DF2": 3.1, "RPBE": 0.6}, "spread_in_decades": 1.1}, {"celsius": 1000, "log10_per_second": {"r²SCAN+rVV10": 3.3, "HSE06-D3(BJ)": 3.8, "rev-vdW-DF2": 2.9, "RPBE": 0.8}, "spread_in_decades": 0.9}]}, {"of": "From the adsorbed complex over the saddle. The molecule can desorb instead, so this doesn't rank gases by how readily they react.", "rates": [{"celsius": 400, "log10_per_second": {"r²SCAN+rVV10": 11.0, "HSE06-D3(BJ)": 10.7, "rev-vdW-DF2": 10.5, "RPBE": null}, "spread_in_decades": 0.5}, {"celsius": 600, "log10_per_second": {"r²SCAN+rVV10": 11.2, "HSE06-D3(BJ)": 11.0, "rev-vdW-DF2": 10.8, "RPBE": null}, "spread_in_decades": 0.4}, {"celsius": 800, "log10_per_second": {"r²SCAN+rVV10": 11.4, "HSE06-D3(BJ)": 11.2, "rev-vdW-DF2": 11.0, "RPBE": null}, "spread_in_decades": 0.4}, {"celsius": 1000, "log10_per_second": {"r²SCAN+rVV10": 11.5, "HSE06-D3(BJ)": 11.3, "rev-vdW-DF2": 11.2, "RPBE": null}, "spread_in_decades": 0.3}]}, {"of": "Backwards from the path's end over the saddle.", "rates": [{"celsius": 400, "log10_per_second": {"r²SCAN+rVV10": -2.9, "HSE06-D3(BJ)": -2.9, "rev-vdW-DF2": -1.9, "RPBE": -1.1}, "spread_in_decades": 1.0}, {"celsius": 600, "log10_per_second": {"r²SCAN+rVV10": 0.7, "HSE06-D3(BJ)": 0.6, "rev-vdW-DF2": 1.4, "RPBE": 2.1}, "spread_in_decades": 0.8}, {"celsius": 800, "log10_per_second": {"r²SCAN+rVV10": 2.9, "HSE06-D3(BJ)": 2.9, "rev-vdW-DF2": 3.5, "RPBE": 4.0}, "spread_in_decades": 0.6}, {"celsius": 1000, "log10_per_second": {"r²SCAN+rVV10": 4.5, "HSE06-D3(BJ)": 4.4, "rev-vdW-DF2": 5.0, "RPBE": 5.4}, "spread_in_decades": 0.6}]}]}, "notes": ["HSE06-D3(BJ)'s values are less sure, since the program warned of the saddle and the adsorbed complex (dispersion reference change)."], "states": {"about": "All of these are r²SCAN+rVV10's, unless a key names another method. An atom's number is its place in the cell, and a bonded neighbour is any atom within about 1.3 times the sum of the covalent radii, which at a saddle can be a mere contact. Energies count from the surface before the step, with any arriving gas far away. An imaginary wavenumber is from DFT's curvature along a direction that the optimiser's model gave, so its size is a lower limit. Stiff vibrations are the harmonic ones above 1300 cm⁻¹, of the atoms around the reacting bonds alone. Bader's charges are left out where their basins were doubtful, and on a slab with covalent bonds between like atoms, where their signs can mislead. Löwdin's are on another scale, and are too positive by the electrons that their orbitals miss, as their mean shows. A slab's gap and edges are those of the whole thin slab at its k-points, surface states and underside included, so they aren't the material's own. Those points omit Γ, so they can overstate even the slab's gap, and serve only to compare states. Where a molecule has no bound empty level, its LUMO is a state of its box. The dipole is the whole cell's, and is positive where its positive end is on top.", "in_order": [{"state": "the surface before the step", "is": "a minimum", "bonded_neighbours_Å": {"Si11": "Si12 2.32, Si23 2.37, Si27 2.37", "Si12": "Si11 2.32, Si28 2.39, Si24 2.39"}, "loewdin_charges_e": {"Si11": 0.21, "Si12": -0.12, "mean of all atoms": 0.04}, "gap_eV": {"r²SCAN+rVV10": 0.28, "HSE06-D3(BJ)": 0.64}, "band_edges_from_the_vacuum_eV": {"r²SCAN+rVV10": {"highest_filled": -5.19, "lowest_empty": -4.91}, "HSE06-D3(BJ)": {"highest_filled": -5.35, "lowest_empty": -4.71}}, "dipole_e_Å": -0.34}, {"state": "the arriving gas", "is": "a molecule of Si₂H₆", "lengths_Å": {"Si146–H147": 1.48}, "stiff_vibrations_per_cm": [2209, 2214, 2215, 2216, 2224, 2225], "bonded_neighbours_Å": {"Si146": "H149 1.48, H148 1.48, H147 1.48, Si145 2.34", "H147": "Si146 1.48"}, "loewdin_charges_e": {"Si146": 0.4, "H147": -0.07, "mean of all atoms": 0.05}, "homo_lumo_gap_eV": {"r²SCAN+rVV10": 7.19, "HSE06-D3(BJ)": 7.45}}, {"state": "the adsorbed complex", "is": "a minimum off the path, the lowest that was found with the gas whole, which may lie at another site", "energy_eV": -0.62, "lengths_Å": {"Si146–H147": 1.56, "H147–Si11": 1.78, "Si146–Si11": 3.08}, "stiff_vibrations_per_cm": [1794, 2214, 2221, 2229, 2234, 2247], "bonded_neighbours_Å": {"Si11": "H147 1.78, Si27 2.38, Si23 2.39, Si12 2.41", "Si146": "H148 1.48, H149 1.48, H147 1.56, Si145 2.34", "H147": "Si146 1.56, Si11 1.78"}, "loewdin_charges_e": {"Si11": 0.23, "Si146": 0.5, "H147": -0.07, "mean of all atoms": 0.04}, "gap_eV": {"r²SCAN+rVV10": 0.31, "HSE06-D3(BJ)": 0.66}, "dipole_e_Å": 0.04}, {"state": "the path's start", "is": "a minimum", "energy_eV": -0.57, "lengths_Å": {"Si146–Si12": 3.42, "H147–Si11": 1.73, "Si146–H147": 1.58}}, {"state": "the saddle", "is": "a saddle", "energy_eV": -0.49, "lengths_Å": {"Si146–Si12": 2.88, "H147–Si11": 1.61, "Si146–H147": 1.7}, "angles_deg": {"H147–Si146–Si12": 79, "Si146–H147–Si11": 119}, "imaginary_wavenumber_per_cm": 110, "stiff_vibrations_per_cm": [1685, 2114, 2179, 2192, 2220, 2227], "bonded_neighbours_Å": {"Si11": "H147 1.61, Si23 2.39, Si27 2.39, Si12 2.40, Si146 2.86", "Si12": "Si24 2.39, Si28 2.40, Si11 2.40, Si146 2.88", "Si146": "H149 1.48, H148 1.50, H147 1.70, Si145 2.33, Si11 2.86, Si12 2.88", "H147": "Si11 1.61, Si146 1.70"}, "loewdin_charges_e": {"Si11": 0.22, "Si12": -0.17, "Si146": 0.47, "H147": -0.05, "mean of all atoms": 0.04}, "gap_eV": {"r²SCAN+rVV10": 0.32, "HSE06-D3(BJ)": 0.68}, "dipole_e_Å": -0.07}, {"state": "the path's end", "is": "a minimum", "energy_eV": -2.58, "lengths_Å": {"Si146–Si12": 2.34, "H147–Si11": 1.49, "Si146–H147": 3.8}, "stiff_vibrations_per_cm": [2117, 2157, 2185, 2194, 2200, 2221], "bonded_neighbours_Å": {"Si11": "H147 1.49, Si27 2.39, Si23 2.39, Si12 2.42", "Si12": "Si146 2.34, Si28 2.39, Si24 2.39, Si11 2.42", "Si146": "H149 1.49, H148 1.49, Si145 2.34, Si12 2.34", "H147": "Si11 1.49"}, "loewdin_charges_e": {"Si11": 0.16, "Si12": 0.03, "Si146": 0.27, "H147": -0.04, "mean of all atoms": 0.04}, "gap_eV": {"r²SCAN+rVV10": 0.35, "HSE06-D3(BJ)": 0.7}, "dipole_e_Å": -0.17}]}, "structures": {"about": "Positions in Å of the reacting groups and the atoms that hold them, with the vacuum along +z. The slab is periodic in its plane, so two bonded atoms may be printed a cell apart. The minima and saddles are r²SCAN+rVV10's.", "the path's start": "Si11 8.86 7.91 14.51; Si12 11.20 7.93 15.04; Si23 8.06 5.85 13.59; Si24 11.75 6.05 13.64; Si27 8.05 9.97 13.62; Si28 11.75 9.79 13.63; Si145 10.36 6.48 18.14; Si146 8.78 8.07 17.45; H147 8.13 7.69 16.06; H148 7.50 8.06 18.22; H149 9.25 9.46 17.31; H150 10.74 5.55 17.05; H151 11.53 7.23 18.65; H152 9.74 5.70 19.24", "the saddle": "Si11 8.80 7.90 14.54; Si12 11.16 7.91 14.94; Si23 8.05 5.84 13.59; Si24 11.76 6.01 13.61; Si27 8.05 9.98 13.61; Si28 11.76 9.82 13.62; Si145 11.11 6.43 17.96; Si146 9.51 7.99 17.31; H147 8.34 7.82 16.08; H148 8.27 7.88 18.14; H149 9.91 9.41 17.34; H150 11.31 5.39 16.92; H151 12.35 7.22 18.14; H152 10.75 5.74 19.23", "the path's end": "Si11 8.64 7.92 14.77; Si12 11.05 7.92 14.81; Si23 8.05 5.91 13.62; Si24 11.75 5.99 13.59; Si27 8.05 9.93 13.62; Si28 11.75 9.85 13.59; Si145 14.11 7.23 17.01; Si146 11.88 7.91 17.00; H147 8.17 7.92 16.19; H148 11.10 6.93 17.81; H149 11.72 9.26 17.61; H150 14.21 5.91 16.32; H151 14.97 8.20 16.26; H152 14.67 7.09 18.38"}, "run_times": ["relaxations with the learned potential PET-MAD and D3(BJ) (144 atoms): 67 s on 8 vCPUs (AMD EPYC).", "r²SCAN+rVV10 relaxation in our DFT code, with the learned potential PET-MAD choosing the steps, 6 runs (144 to 152 atoms): 81 to 135 s each on 16 vCPUs (AMD EPYC).", "r²SCAN+rVV10 single point in our DFT code, with a search for lower electronic states, 9 runs (144 to 152 atoms): 182 to 290 s each on 16 vCPUs (AMD EPYC).", "search for the step's paths with the learned potential PET-MAD and D3(BJ), 2 runs (152 to 166 atoms): 5,316 to 5,986 s each on 16 vCPUs (AMD EPYC).", "r²SCAN+rVV10 relaxation of a molecule in our DFT code, with the learned potential PET-MAD choosing the steps (8 atoms): 16 s on 8 vCPUs (AMD EPYC).", "r²SCAN+rVV10 single point of a molecule in our DFT code, with a search for lower electronic states (8 atoms): 25 s on 8 vCPUs (AMD EPYC).", "r²SCAN+rVV10 search for saddles and their ends in our DFT code, with the learned potential PET-MAD choosing the steps (152 atoms): 1,626 s on 16 vCPUs (AMD EPYC).", "rev-vdW-DF2 single point of a molecule in our DFT code, with a search for lower electronic states (8 atoms): 11 s on 8 vCPUs (AMD EPYC).", "RPBE single point of a molecule in our DFT code, with a search for lower electronic states (8 atoms): 6 s on 8 vCPUs (AMD EPYC).", "HSE06-D3(BJ) single point of a molecule in our DFT code, with a search for lower electronic states (8 atoms): 13 s on 8 vCPUs (AMD EPYC).", "rev-vdW-DF2 single point in our DFT code, with a search for lower electronic states (144 atoms): 142 s on 16 vCPUs (AMD EPYC).", "RPBE single point in our DFT code, with a search for lower electronic states (144 atoms): 128 s on 16 vCPUs (AMD EPYC).", "HSE06-D3(BJ) single point in our DFT code, with a search for lower electronic states (144 atoms): 27 s on one H200.", "rev-vdW-DF2 single points on 3 structures in our DFT code, with a search for lower electronic states (152 atoms): 421 s on 16 vCPUs (AMD EPYC).", "RPBE single points on 3 structures in our DFT code, with a search for lower electronic states (152 atoms): 484 s on 16 vCPUs (AMD EPYC).", "HSE06-D3(BJ) single points on 3 structures in our DFT code, with a search for lower electronic states (152 atoms): 61 s on one H200.", "r²SCAN+rVV10 force constants by finite differences in our DFT code, 4 runs (144 to 152 atoms): 516 to 1,555 s each on 16 vCPUs (AMD EPYC).", "r²SCAN+rVV10 force constants by finite differences in our DFT code (8 atoms): 80 s on 8 vCPUs (AMD EPYC)."]}